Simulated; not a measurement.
{"formula": "ZrS2", "space_group": "P-3m1", "property": "a calculation that gave no result", "of": "relaxed structure and ground state", "method": {"name": "AM05", "program": "VASP 6.6.1", "in_general": "The crystal is relaxed with density functional theory in VASP, a plane-wave PAW code, using AM05, a GGA functional, with spin. DFT starts from a learned potential's guess (PET-MAD or PET-OMat) where that lies near the starting structure, and from the starting structure too where the guess goes far. A few collinear magnetic orders are tried wherever a moment survives, and the relaxation keeps the starting symmetry unless such an order lowers it. All this is at 0 K, for perfectly ordered crystals, without zero-point energy, spin–orbit coupling, a Hubbard U or long-range dispersion forces. VASP gives the energies, forces and stresses, and our own optimiser moves the atoms and the cell, with the stress corrected for the finite cutoff."}, "notes": ["Its times may leave out other runs that it had begun."], "structure": {"relaxed_in": null, "starting_structure": "a calculated one from the Materials Project", "before_relaxation": {"space_group": "P-3m1", "cell": {"a": 3.691, "c": 6.041}, "sites": [["Zr", "1a", 0, 0, 0], ["S", "2d", "1/3", "2/3", 0.2379]]}}, "notes_on_the_results": {"notes": ["The electrons did not reach self-consistency."]}, "run_times": {"this_calculation": ["VASP, AM05 single point, with its SCF unconverged, 2 runs (3 atoms, 75 k-points, spin-polarised, light settings): 3.7 to 4.8 min each on 16 vCPUs.", "VASP, check of an input that wasn't run, unfinished: 2 s on 16 vCPUs (AMD EPYC).", "Together these used 2.3 vCPU-hours."]}}